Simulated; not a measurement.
{"formula": "Y2Zn12Al5", "space_group": "R-3m", "property": "plasma frequency and Fermi velocity", "method": {"name": "r²SCAN", "program": "The DFT code and BoltzTraP2 26.3.1", "known_error": "In our tests on 28 metals, its plasma frequencies missed the measured ones by 13% in the median and were mostly too high, most of all in the magnets Fe and FeSn, at 1.7 and 2.6 times the measured."}, "notes": ["BoltzTraP2 interpolated the bands from 3984 irreducible k-points. The sums over the Fermi surface are at 300 K, without spin–orbit coupling. The plasma frequency is Drude's, unscreened. All electrons are taken to have one mean free path λ, which isn't calculated. Correlations that make electrons heavier are left out."], "values": {"plasma_frequency_eV": 4.02, "rms_fermi_velocity_1e5_m_per_s": 5.55, "resistivity_times_mean_free_path_1e-16_ohm_m2": 18.5, "lowest_plasma_frequency_eV": 3.94, "highest_plasma_frequency_eV": 4.18, "resistivity_times_mean_free_path_along_best_axis_1e-16_ohm_m2": 17.1, "resistivity_times_mean_free_path_along_worst_axis_1e-16_ohm_m2": 19.3}, "structure": {"cell": {"a": 8.973, "c": 13.142}, "sites": [["Y", "6c", 0, 0, 0.334], ["Zn", "18f", 0.2989, 0, 0], ["Zn", "18h", 0.1613, 0.8387, 0.4855], ["Al", "6c", 0, 0, 0.0994], ["Al", "9d", 0.5, 0, 0.5]], "relaxed_in": "r²SCAN", "starting_structure": "a calculated one from the Alexandria database"}, "ground_state": {"method": "r²SCAN", "program": "dft", "energy_above_hull_meV_per_atom": 49, "magnetic_order": "none"}, "notes_on_the_results": {"notes": ["The plasma frequency is 3.94 eV in the ab plane and 4.18 along c, with a root mean square of 4.02. On their own k-mesh, these sums have 0.32 states per eV and atom at the Fermi level.", "The resistivity times λ is 19.3 × 10⁻¹⁶ Ω m² in the ab plane and 17.1 along c, with a harmonic mean of 18.5."]}, "run_times": {"this_property": ["r²SCAN single point with band energies, 13 runs (19 atoms, 175 k-points): from 9 s (bands at 44 k-points) to 96 s (bands at 1,328 k-points) on 16 vCPUs, summing to 9.2 min.", "BoltzTraP2, band interpolation and Boltzmann transport, 5 runs (19 atoms): from 5 s (7 bands, 44 irreducible k-points) to 21 s (8 bands, 1,572 irreducible k-points) on 4 vCPUs (Intel Xeon), summing to 51 s.", "BoltzTraP2, band interpolation and Boltzmann transport (19 atoms, 8 bands, 3,984 irreducible k-points): 58 s on 32 vCPUs (AMD EPYC).", "Together these used 3.0 vCPU-hours."]}}